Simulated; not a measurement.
{"material": "ScP on AlN(000-1)", "family": "contacts to nitride semiconductors", "design": {"semiconductor": "AlN", "face": "(000-1)", "contact": "ScP"}, "name": "ScP on AlN(000-1)", "semiconductor": "AlN", "semiconductor_face": "(000-1)", "contact": "ScP", "contact_structure": "relaxed from COD 2310238", "contact_space_group": "Fm-3m", "spin": "none, so any magnetic order is left out", "terminating_element": null, "segregated_element": null, "method": "Periodic cells of alternating semiconductor and contact, each with two interfaces and its own orientation of the contact, which takes the strain. The learned potential PET-MAD chose each cell's endings and arrangement. Our DFT code then relaxed all but the semiconductor's middle in r²SCAN (PAW, 480 eV). A barrier joins r²SCAN's Fermi level to the bulk's HSE06 band edges through the electrostatic potential in that middle, with spin–orbit coupling in the valence edge. It is the named face's, and the interface energy is the mean of that face's and the opposite one's. The interface energy is against the bulk semiconductor and the strained contact, whose strain energy is the learned potential's, at the chemical potentials given, which are in the middle of any range that is left free, and against the pure element for any added atoms. That with no reservoir has each cell at the potentials that favour it least, of those that the two crystals allow. A relaxation has settled once its forces are under 0.12 eV/Å and the next step promises under 0.03 eV, or once they are under 0.35 eV/Å and two steps have gained under 0.03 eV.", "check_against_measurements": {"summary": "This method failed its comparison with measurements on such contacts. Against published electron barriers of 13 contacts on GaN and AlN, it was 1.16 eV off (root mean square), though studies of n-type and p-type layers differ by more than that among themselves. Within one study, the difference between two contacts was 1.00 eV off, which is worse than the 0.42 eV of predicting none. AlGaN₂, BN, most compounds and interface energies are unchecked. That comparison came before the search was made to favour stoichiometric faces, and a rerun of most of its cases was still worse than predicting none. The calculated gaps of GaN and AlN are 3.15 and 5.61 eV, against a measured 3.43 (Liu et al., MRS Proceedings) and 6.02 (Physical Review B 82, 075208, 2010). So these values are this method's, and aren't known to be a real contact's.", "properties": {}}, "notes": ["on this polar face the barrier is rough, as the potential's slope in the semiconductor's middle is followed in a straight line to the face", "every interface is clean and at 0 K; the search lets the outer 3 to 4 Å of each crystal mix, which for a reactive metal can take up most or all of the contact, as that may be only 11 Å thick", "the search is short and can miss the lowest arrangement, and the barriers have no image lowering or band bending", "the k-mesh is shifted to leave out the zone's centre, so states at a band's very edge aren't sampled; a negative barrier means that the Fermi level lies in the band, and its size is rough", "VASP supplied the band edges' small steps from the k-mesh to the true extrema, and the spin–orbit shift", "in choosing the cells, any more or less N than a stoichiometric face has was priced at whichever end of the semiconductor's range of chemical potentials favours it least", "the search could add or remove outer atoms, so the element that meets the contact needn't be the one that usually ends this face"], "electron_barrier_eV": 2.03, "hole_barrier_eV": 3.58, "hse06_band_gap_eV": 5.61, "interface_energy_J_per_m2": 2.02, "interface_energy_with_no_reservoir_J_per_m2": 2.39, "values_are": "means over the cells", "cells_without_a_result": 0, "barrier_standard_error_eV": 0.22, "barrier_standard_error_is": "from these cells' scatter", "chemical_potentials_against_the_elements_eV": {"Al": -1.63, "N": -1.63, "Sc": -1.71, "P": -1.71}, "cells": [{"contact_face": "(111)", "contact_strains_percent": [-4.6, -4.6], "area_angstrom2": 33.4, "formula": "Al36N36P11Sc12", "electron_barrier_eV": 1.81, "hole_barrier_eV": 3.8, "interface_energy_J_per_m2": 1.81, "rough_electron_barrier_at_the_opposite_face_eV": 2.05, "k_mesh": [6, 6, 1], "largest_force_eV_per_angstrom": 0.084, "relaxation_settled": true, "thickest_mixed_layer_angstrom": 0.0, "contact_atoms": 23, "contact_atoms_over_3.6_angstrom_from_the_semiconductors": 15, "structure_from_the_learned_potential": {"lattice_angstrom": [[6.212, 0.0, 0.0], [3.106, 5.38, 0.0], [-2.547, -0.97, 35.565]], "species": ["P", "P", "P", "Sc", "Sc", "Sc", "P", "P", "Al", "Al", "Al", "Al", "N", "N", "N", "N", "Al", "Al", "Al", "Al", "N", "N", "N", "N", "Al", "Al", "Al", "Al", "N", "N", "N", "N", "Al", "Al", "Al", "Al", "N", "N", "N", "N", "Al", "Al", "Al", "Al", "N", "N", "N", "N", "Al", "Al", "Al", "Al", "N", "N", "N", "N", "Al", "Al", "Al", "Al", "N", "N", "N", "N", "Al", "Al", "Al", "Al", "N", "N", "N", "N", "Al", "Al", "Al", "Al", "N", "N", "N", "N", "Sc", "Sc", "Sc", "P", "P", "P", "Sc", "Sc", "Sc", "P", "P", "P", "Sc", "Sc", "Sc"], "cartesian_positions_angstrom": [[5.203, 1.833, -15.518], [5.188, 5.339, -15.518], [8.232, 3.594, -15.515], [1.105, 1.686, -13.995], [4.011, 3.578, -13.998], [4.192, 0.121, -13.999], [3.1, 5.378, -12.463], [3.102, 1.795, -12.201], [4.577, 2.652, -10.288], [1.628, 2.636, -10.288], [3.117, 0.092, -10.288], [0.001, -0.0, -10.148], [6.213, 3.586, -9.938], [4.669, 0.902, -9.61], [1.553, 0.886, -9.61], [3.099, 3.592, -9.61], [6.212, 3.587, -7.799], [4.663, 0.898, -7.711], [1.553, 0.894, -7.711], [3.104, 3.588, -7.71], [4.675, 2.701, -7.19], [7.748, 2.697, -7.19], [6.215, 5.36, -7.191], [6.213, -0.0, -7.154], [0.001, -0.0, -5.25], [7.758, 2.693, -5.263], [6.214, 5.371, -5.263], [4.667, 2.694, -5.263], [4.656, 0.898, -4.695], [6.212, 3.586, -4.684], [1.557, 0.898, -4.695], [3.106, 3.581, -4.695], [4.659, 0.897, -2.781], [6.212, 3.586, -2.781], [1.553, 0.897, -2.781], [3.106, 3.586, -2.781], [0.0, 0.0, -2.193], [7.765, 2.69, -2.193], [6.212, 5.38, -2.193], [4.659, 2.69, -2.193], [0.0, 0.0, -0.294], [7.765, 2.69, -0.294], [6.212, 5.38, -0.294], [4.659, 2.69, -0.294], [4.659, 0.897, 0.294], [6.212, 3.586, 0.294], [1.553, 0.897, 0.294], [3.106, 3.586, 0.294], [4.659, 0.897, 2.193], [6.212, 3.586, 2.193], [1.553, 0.897, 2.193], [3.106, 3.586, 2.193], [0.0, 0.0, 2.781], [7.765, 2.69, 2.781], [6.212, 5.38, 2.781], [4.659, 2.69, 2.781], [0.0, 0.002, 4.668], [7.766, 2.69, 4.67], [6.215, 5.38, 4.668], [4.659, 2.688, 4.668], [4.66, 0.896, 5.294], [6.21, 3.586, 5.283], [1.554, 0.895, 5.283], [3.107, 3.588, 5.283], [3.114, 3.594, 7.157], [6.2, 3.59, 7.157], [1.556, 0.887, 7.158], [4.659, 0.895, 7.176], [7.764, 2.692, 7.766], [4.654, 2.693, 7.8], [6.209, 5.374, 7.802], [0.009, 0.0, 7.804], [7.762, 2.699, 9.599], [4.65, 2.662, 9.673], [3.128, 0.004, 9.678], [6.208, 0.016, 9.68], [4.662, 0.891, 10.28], [6.196, 3.57, 10.387], [1.576, 0.904, 10.397], [3.1, 3.6, 10.4], [4.688, 4.428, 11.989], [1.592, 2.61, 12.21], [4.698, 0.824, 12.366], [3.669, 2.669, 13.665], [6.72, 4.391, 13.671], [0.592, 0.798, 13.681], [2.639, 0.834, 15.307], [5.732, 2.609, 15.309], [2.615, 4.41, 15.309], [4.699, 4.421, 16.853], [4.702, 0.817, 16.869], [1.582, 2.616, 16.862], [3.663, 2.621, 18.413], [6.764, 4.41, 18.438], [0.557, 0.824, 18.451]]}, "structure_relaxed_in_r2scan": {"lattice_angstrom": [[6.212, 0.0, 0.0], [3.106, 5.38, 0.0], [-2.549, -0.971, 35.553]], "species": ["P", "P", "P", "Sc", "Sc", "Sc", "P", "P", "Al", "Al", "Al", "Al", "N", "N", "N", "N", "Al", "Al", "Al", "Al", "N", "N", "N", "N", "Al", "Al", "Al", "Al", "N", "N", "N", "N", "Al", "Al", "Al", "Al", "N", "N", "N", "N", "Al", "Al", "Al", "Al", "N", "N", "N", "N", "Al", "Al", "Al", "Al", "N", "N", "N", "N", "Al", "Al", "Al", "Al", "N", "N", "N", "N", "Al", "Al", "Al", "Al", "N", "N", "N", "N", "Al", "Al", "Al", "Al", "N", "N", "N", "N", "Sc", "Sc", "Sc", "P", "P", "P", "Sc", "Sc", "Sc", "P", "P", "P", "Sc", "Sc", "Sc"], "cartesian_positions_angstrom": [[5.194, 1.821, -15.526], [5.187, 5.351, -15.526], [8.249, 3.589, -15.525], [1.084, 1.71, -14.039], [4.043, 3.584, -14.04], [4.186, 0.085, -14.041], [3.103, 5.378, -12.472], [3.107, 1.793, -12.19], [4.567, 2.648, -10.313], [1.635, 2.631, -10.314], [3.116, 0.1, -10.313], [-0.0, 0.0, -10.176], [6.212, 3.586, -9.907], [4.671, 0.899, -9.603], [1.549, 0.884, -9.604], [3.097, 3.597, -9.604], [6.212, 3.586, -7.841], [4.663, 0.898, -7.734], [1.552, 0.893, -7.735], [3.103, 3.589, -7.734], [4.674, 2.702, -7.179], [7.747, 2.697, -7.179], [6.214, 5.361, -7.179], [6.212, 0.0, -7.141], [0.0, 0.0, -5.258], [7.756, 2.694, -5.274], [6.213, 5.37, -5.274], [4.667, 2.696, -5.274], [4.656, 0.9, -4.684], [6.212, 3.586, -4.672], [1.557, 0.898, -4.684], [3.105, 3.582, -4.684], [4.659, 0.897, -2.781], [6.212, 3.586, -2.781], [1.553, 0.897, -2.781], [3.106, 3.586, -2.781], [0.0, 0.0, -2.193], [7.765, 2.69, -2.193], [6.212, 5.38, -2.193], [4.659, 2.69, -2.193], [0.0, 0.0, -0.294], [7.765, 2.69, -0.294], [6.212, 5.38, -0.294], [4.659, 2.69, -0.294], [4.659, 0.897, 0.294], [6.212, 3.586, 0.294], [1.553, 0.897, 0.294], [3.106, 3.586, 0.294], [4.659, 0.897, 2.193], [6.212, 3.586, 2.193], [1.553, 0.897, 2.193], [3.106, 3.586, 2.193], [0.0, 0.0, 2.781], [7.765, 2.69, 2.781], [6.212, 5.38, 2.781], [4.659, 2.69, 2.781], [-0.0, 0.002, 4.68], [7.764, 2.69, 4.682], [6.213, 5.38, 4.681], [4.658, 2.688, 4.681], [4.659, 0.896, 5.28], [6.21, 3.586, 5.272], [1.554, 0.896, 5.272], [3.106, 3.588, 5.271], [3.113, 3.594, 7.169], [6.2, 3.589, 7.171], [1.556, 0.888, 7.171], [4.66, 0.895, 7.189], [7.764, 2.692, 7.736], [4.653, 2.692, 7.769], [6.21, 5.375, 7.768], [0.008, 0.001, 7.77], [7.761, 2.7, 9.601], [4.647, 2.671, 9.683], [3.118, -0.0, 9.682], [6.215, 0.012, 9.686], [4.662, 0.89, 10.233], [6.198, 3.571, 10.323], [1.574, 0.907, 10.329], [3.096, 3.599, 10.334], [4.695, 4.422, 12.076], [1.593, 2.603, 12.238], [4.694, 0.826, 12.356], [3.669, 2.656, 13.667], [6.732, 4.393, 13.67], [0.582, 0.801, 13.678], [2.639, 0.83, 15.31], [5.731, 2.606, 15.311], [2.615, 4.412, 15.309], [4.698, 4.414, 16.841], [4.699, 0.82, 16.861], [1.587, 2.614, 16.85], [3.663, 2.618, 18.392], [6.763, 4.408, 18.406], [0.558, 0.821, 18.414]]}}, {"contact_face": "(100)", "contact_strains_percent": [1.1, -2.7], "area_angstrom2": 41.8, "formula": "Al45N45P16Sc17", "electron_barrier_eV": 2.25, "hole_barrier_eV": 3.36, "interface_energy_J_per_m2": 2.23, "rough_electron_barrier_at_the_opposite_face_eV": 1.98, "k_mesh": [6, 4, 1], "largest_force_eV_per_angstrom": 0.109, "relaxation_settled": true, "thickest_mixed_layer_angstrom": 0.0, "contact_atoms": 33, "contact_atoms_over_3.6_angstrom_from_the_semiconductors": 24, "structure_from_the_learned_potential": {"lattice_angstrom": [[4.659, 2.69, 0.0], [-6.212, 5.38, 0.0], [-1.185, 2.898, 38.198]], "species": ["P", "P", "P", "Sc", "Sc", "Sc", "Sc", "Sc", "Sc", "P", "P", "P", "Al", "Al", "Al", "Al", "Al", "N", "N", "N", "N", "N", "Al", "Al", "Al", "Al", "Al", "N", "N", "N", "N", "N", "Al", "Al", "Al", "Al", "Al", "N", "N", "N", "N", "N", "Al", "Al", "Al", "Al", "Al", "N", "N", "N", "N", "N", "Al", "Al", "Al", "Al", "Al", "N", "N", "N", "N", "N", "Al", "Al", "Al", "Al", "Al", "N", "N", "N", "N", "N", "Al", "Al", "Al", "Al", "Al", "N", "N", "N", "N", "N", "Al", "Al", "Al", "Al", "Al", "N", "N", "N", "N", "N", "Al", "Al", "Al", "Al", "Al", "N", "N", "N", "N", "N", "Sc", "Sc", "P", "P", "P", "Sc", "Sc", "Sc", "P", "Sc", "Sc", "Sc", "P", "P", "P", "Sc", "Sc", "Sc", "P", "P", "P"], "cartesian_positions_angstrom": [[-0.519, 6.262, -15.63], [2.062, 1.792, -15.63], [-1.542, 2.692, -15.594], [0.794, 4.04, -15.56], [-2.855, 4.93, -15.613], [-0.26, 0.435, -15.612], [-0.546, 6.25, -13.129], [2.041, 1.771, -13.129], [-1.521, 2.701, -13.097], [-2.894, 4.934, -12.761], [-0.275, 0.398, -12.761], [0.838, 4.066, -12.42], [-3.082, 5.339, -10.354], [-0.021, 0.037, -10.353], [0.056, 5.296, -10.19], [1.51, 2.775, -10.192], [-1.556, 2.685, -10.015], [-1.521, 6.275, -9.803], [1.57, 0.922, -9.801], [-3.121, 3.595, -9.626], [3.107, 3.565, -9.626], [-0.017, 3.574, -9.514], [-1.546, 6.282, -7.787], [-4.65, 6.278, -7.787], [-3.121, 3.601, -7.694], [3.111, 3.565, -7.694], [-0.002, 3.584, -7.625], [-3.097, 5.404, -7.213], [-6.186, 5.373, -7.213], [-0.016, 5.396, -7.169], [1.56, 2.665, -7.169], [-1.573, 2.677, -7.166], [-3.103, 5.391, -5.267], [-1.561, 2.684, -5.24], [-0.008, 5.392, -5.245], [0.013, -0.005, -5.267], [1.56, 2.676, -5.245], [1.554, 0.89, -4.694], [-3.108, 3.595, -4.701], [-1.558, 6.279, -4.694], [3.113, 3.578, -4.701], [0.002, 3.586, -4.708], [1.553, 0.897, -2.781], [-3.106, 3.586, -2.781], [-1.553, 6.276, -2.781], [3.106, 3.586, -2.781], [0.0, 3.586, -2.781], [-3.106, 5.38, -2.193], [-1.553, 2.69, -2.193], [0.0, 5.38, -2.193], [0.0, 0.0, -2.193], [1.553, 2.69, -2.193], [-3.106, 5.38, -0.294], [-1.553, 2.69, -0.294], [0.0, 5.38, -0.294], [0.0, 0.0, -0.294], [1.553, 2.69, -0.294], [1.553, 0.897, 0.294], [-3.106, 3.586, 0.294], [-1.553, 6.276, 0.294], [3.106, 3.586, 0.294], [0.0, 3.586, 0.294], [1.553, 0.897, 2.193], [-3.106, 3.586, 2.193], [-1.553, 6.276, 2.193], [3.106, 3.586, 2.193], [0.0, 3.586, 2.193], [-3.106, 5.38, 2.781], [-1.553, 2.69, 2.781], [0.0, 5.38, 2.781], [0.0, 0.0, 2.781], [1.553, 2.69, 2.781], [-3.104, 5.38, 4.68], [-1.551, 2.685, 4.674], [0.0, 5.381, 4.67], [0.002, -0.001, 4.67], [1.551, 2.693, 4.675], [1.548, 0.9, 5.275], [-3.104, 3.579, 5.276], [-1.547, 6.279, 5.284], [3.109, 3.578, 5.283], [-0.005, 3.592, 5.283], [-3.1, 3.573, 7.157], [1.544, 0.908, 7.157], [3.112, 3.567, 7.169], [-0.014, 3.602, 7.169], [-1.54, 6.284, 7.173], [-3.109, 5.378, 7.72], [1.531, 2.708, 7.774], [-1.548, 2.661, 7.775], [0.008, 5.394, 7.813], [-6.196, 5.378, 7.813], [-3.134, 5.363, 9.566], [1.459, 2.741, 9.644], [-1.555, 2.581, 9.646], [-6.129, 5.397, 9.712], [0.058, 5.442, 9.712], [1.625, 0.965, 10.292], [-3.009, 3.615, 10.294], [-0.098, 3.635, 10.333], [3.099, 3.476, 10.335], [-1.628, 6.233, 10.338], [-1.535, 4.332, 11.725], [2.979, 1.883, 11.726], [-0.829, 6.7, 12.87], [-1.471, 3.352, 14.34], [2.169, 2.429, 14.343], [0.865, 4.709, 14.636], [-0.147, 1.081, 14.633], [-2.646, 5.643, 14.8], [-4.978, 4.296, 14.932], [-1.441, 3.346, 17.252], [2.182, 2.451, 17.252], [-0.436, 6.917, 17.433], [-0.159, 1.123, 17.242], [-2.746, 5.582, 17.346], [0.896, 4.674, 17.242], [0.891, 4.681, 19.91], [-0.152, 1.11, 19.91], [-2.733, 5.587, 19.958], [2.18, 2.446, 19.933], [-0.406, 6.93, 20.033], [-1.445, 3.343, 19.934]]}, "structure_relaxed_in_r2scan": {"lattice_angstrom": [[4.659, 2.69, 0.0], [-6.212, 5.38, 0.0], [-1.197, 2.893, 38.186]], "species": ["P", "P", "P", "Sc", "Sc", "Sc", "Sc", "Sc", "Sc", "P", "P", "P", "Al", "Al", "Al", "Al", "Al", "N", "N", "N", "N", "N", "Al", "Al", "Al", "Al", "Al", "N", "N", "N", "N", "N", "Al", "Al", "Al", "Al", "Al", "N", "N", "N", "N", "N", "Al", "Al", "Al", "Al", "Al", "N", "N", "N", "N", "N", "Al", "Al", "Al", "Al", "Al", "N", "N", "N", "N", "N", "Al", "Al", "Al", "Al", "Al", "N", "N", "N", "N", "N", "Al", "Al", "Al", "Al", "Al", "N", "N", "N", "N", "N", "Al", "Al", "Al", "Al", "Al", "N", "N", "N", "N", "N", "Al", "Al", "Al", "Al", "Al", "N", "N", "N", "N", "N", "Sc", "Sc", "P", "P", "P", "Sc", "Sc", "Sc", "P", "Sc", "Sc", "Sc", "P", "P", "P", "Sc", "Sc", "Sc", "P", "P", "P"], "cartesian_positions_angstrom": [[-0.504, 6.275, -15.624], [2.071, 1.797, -15.624], [-1.53, 2.699, -15.59], [0.798, 4.044, -15.598], [-2.838, 4.941, -15.635], [-0.253, 0.441, -15.636], [-0.538, 6.269, -13.134], [2.055, 1.771, -13.134], [-1.498, 2.717, -13.097], [-2.88, 4.938, -12.744], [-0.27, 0.406, -12.744], [0.869, 4.086, -12.483], [-3.086, 5.33, -10.348], [-0.033, 0.041, -10.348], [0.051, 5.296, -10.216], [1.505, 2.779, -10.214], [-1.56, 2.686, -10.24], [-1.527, 6.275, -9.775], [1.565, 0.922, -9.778], [-3.125, 3.584, -9.624], [3.095, 3.572, -9.624], [-0.032, 3.569, -9.534], [-1.543, 6.28, -7.815], [-4.651, 6.283, -7.816], [-3.111, 3.586, -7.741], [3.103, 3.582, -7.74], [-0.013, 3.579, -7.676], [-3.099, 5.396, -7.207], [-6.194, 5.378, -7.206], [-0.014, 5.391, -7.16], [1.556, 2.673, -7.161], [-1.572, 2.68, -7.135], [-3.105, 5.389, -5.288], [-1.561, 2.685, -5.25], [-0.007, 5.389, -5.264], [0.009, -0.004, -5.288], [1.557, 2.679, -5.264], [1.554, 0.891, -4.682], [-3.11, 3.595, -4.682], [-1.559, 6.28, -4.682], [3.112, 3.578, -4.682], [0.002, 3.588, -4.683], [1.553, 0.897, -2.781], [-3.106, 3.586, -2.781], [-1.553, 6.276, -2.781], [3.106, 3.586, -2.781], [0.0, 3.586, -2.781], [-3.106, 5.38, -2.193], [-1.553, 2.69, -2.193], [0.0, 5.38, -2.193], [0.0, 0.0, -2.193], [1.553, 2.69, -2.193], [-3.106, 5.38, -0.294], [-1.553, 2.69, -0.294], [0.0, 5.38, -0.294], [0.0, 0.0, -0.294], [1.553, 2.69, -0.294], [1.553, 0.897, 0.294], [-3.106, 3.586, 0.294], [-1.553, 6.276, 0.294], [3.106, 3.586, 0.294], [0.0, 3.586, 0.294], [1.553, 0.897, 2.193], [-3.106, 3.586, 2.193], [-1.553, 6.276, 2.193], [3.106, 3.586, 2.193], [0.0, 3.586, 2.193], [-3.106, 5.38, 2.781], [-1.553, 2.69, 2.781], [0.0, 5.38, 2.781], [0.0, 0.0, 2.781], [1.553, 2.69, 2.781], [-3.104, 5.381, 4.692], [-1.552, 2.686, 4.683], [-0.001, 5.382, 4.678], [0.001, -0.002, 4.678], [1.55, 2.692, 4.683], [1.547, 0.9, 5.265], [-3.105, 3.579, 5.265], [-1.546, 6.28, 5.276], [3.109, 3.579, 5.269], [-0.005, 3.593, 5.269], [-3.101, 3.572, 7.165], [1.543, 0.908, 7.165], [3.113, 3.566, 7.171], [-0.015, 3.603, 7.171], [-1.54, 6.284, 7.184], [-3.11, 5.377, 7.694], [1.532, 2.709, 7.746], [-1.547, 2.662, 7.746], [0.008, 5.39, 7.791], [-6.199, 5.381, 7.79], [-3.13, 5.366, 9.563], [1.461, 2.74, 9.637], [-1.555, 2.585, 9.637], [-6.136, 5.395, 9.72], [0.052, 5.438, 9.72], [1.623, 0.963, 10.249], [-3.013, 3.614, 10.25], [-0.09, 3.625, 10.297], [3.094, 3.489, 10.297], [-1.625, 6.234, 10.271], [-1.534, 4.291, 11.762], [2.948, 1.905, 11.764], [-0.912, 6.647, 12.802], [-1.445, 3.362, 14.292], [2.194, 2.443, 14.296], [0.882, 4.715, 14.656], [-0.128, 1.091, 14.652], [-2.649, 5.638, 14.807], [-4.974, 4.297, 14.84], [-1.435, 3.344, 17.289], [2.179, 2.458, 17.29], [-0.42, 6.926, 17.408], [-0.155, 1.119, 17.224], [-2.74, 5.588, 17.322], [0.9, 4.682, 17.224], [0.888, 4.688, 19.912], [-0.149, 1.109, 19.91], [-2.732, 5.591, 19.944], [2.181, 2.451, 19.919], [-0.408, 6.934, 19.988], [-1.444, 3.346, 19.92]]}}], "notes_on_the_results": {"notes": ["the search could add or remove atoms at the chemical potentials given, as if from a reservoir, and the interface energy includes what that gained; had the two crystals been their only source, with pure elements left over, the same cells would give 2.39 J/m², or less if those elements reacted in turn"]}, "run_times": ["structure search with the learned potential PET-MAD, 2 runs (95 to 123 atoms): 475 to 563 s each on 16 vCPUs (AMD EPYC).", "r²SCAN relaxation in our DFT code, 2 runs (95 to 123 atoms): 88 to 132 s each on 16 vCPUs (AMD EPYC).", "r²SCAN single point in our DFT code (95 atoms): 151 s on 16 vCPUs (AMD EPYC).", "r²SCAN single point in our DFT code (123 atoms): 85 s on 16 vCPUs (AMD EPYC)."]}